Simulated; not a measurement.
{"conductor": "CoSi2 (fluorite)", "boundary": "Σ3 (112)[1-10] symmetric tilt boundary", "disorientation_deg": 60.0, "guest": "C as an interstitial", "series": ["The resistance that guests add to the Σ3 (112)[1-10] symmetric tilt boundary of CoSi2 (fluorite)", "The resistance that C adds to conductors' grain boundaries"], "method": "Landauer transmission at zero bias between two semi-infinite perfect crystals, from plane-wave PAW DFT in our DFT code, in r²SCAN, PBEsol and LAK (the meta-GGA of Lebeda, Aschebrock and Kümmel), all on one structure. The junction's potential comes from a slab of 406 atoms, with about 15 Å or more of each crystal, k-points that span 38 Å or more, a Gaussian smearing of 0.1 eV and no search for lower electronic states. Each crystal's potential comes from a bulk run of its own. The plane waves fade out smoothly around 510 eV in r²SCAN, 390 eV in PBEsol and 570 eV in LAK. The conductance per area, G, is averaged over the electrons' energies at 300 K, with the atoms at rest, and is summed over 215 inequivalent k-points in r²SCAN, which the program refined. With G₁ and G₂ the perfect crystals' ballistic conductances, the specific resistance is 1/G − (1/G₁ + 1/G₂)/2, a formula that takes the arriving electrons' directions to be randomised. 1 fΩ m² is 10⁻¹⁵ Ω m². Those sizes and methods are of the cell with 0.96 guests per nm². The clean boundary has the same cutoffs, in its own repeat.", "structure_found_by": "The clean boundary is flat, ordered and at 0 K. 869 trials on interatomic potentials, ranked by the learned potential PET-MAD, proposed its forms, at the crystal's own composition. r²SCAN relaxed the best in a periodic bicrystal, whose boundaries are about 12 Å apart, and this is the lowest that ended soundly, or the simplest that ties with it. It was then set between two perfect crystals at r²SCAN's lattice, which were held at the offset of that bicrystal's grains, and r²SCAN relaxed the 19 Å between them again, in a slab with about 7 Å or more of each. At 0.96 guests per nm², a learned potential proposed the guest's sites, r²SCAN relaxed 6 of them, and the lowest sound one was taken. Every cell was relaxed as a bicrystal with guests at one of its two boundaries, whose grains could part and slide, and then between perfect crystals as the clean one was. The guests are an ordered array, and not a random one. The dilute guest had no moment over 0.1 μB, so no cell has spin.", "tests": "On 15 ordered grain boundaries in 11 conductors, 25 Å of each crystal in the slab changed the resistance by at most 0.5%. Relaxing a region about 10 Å thicker around each of those boundaries changed its resistance by at most 2%. As a second code, SIESTA with TBtrans repeated 200 of our smaller ordered boundaries in PBEsol, on the same structures and by the same formula. Of those, 95 had a guest, and 183 were drawn at random. It gave no result on 2 more. Our DFT code's whole resistance differed from SIESTA's by a median 1.3%, and by at most 20%. In seven null tests, in which the guest was the host's own atom in a shaken supercell, the resistance came within 1.5% of the clean boundary's, and our margin for a real change is twice that. Without the refined run, what the guests add in the main method moved by a median 0.2% of the clean boundary's resistance, and by at most 3%, in 51 cells of 19 cases. A null test at copper's coherent twin was then 3.6% off, so without that run the margin is 7% at a boundary that reflects under a tenth.", "lab_check": "We found no usable measurement of what a known amount of an impurity adds to a boundary's resistance. On elemental metals' clean boundaries this method missed its lab check, as in earlier studies, since real polycrystals resisted up to several times as much.", "the_dilute_site": {"about": "In r²SCAN, PBEsol and RPBE, on r²SCAN's structures, scaled to each method's lattice, at a fixed length and at 0 K. A negative energy favours the boundary over the guest's lowest such site in the bulk. In 20 tests, twice the area moved such an energy by about 0.04 eV on average (3 to 6% of the mean size), and by 0.2 eV at most. The lab check above isn't of these energies.", "sort": "an added atom"}, "by_coverage": [{"guests_per_nm2": 0.96, "guests'_spacing_along_their_rows_and_between_those_A": [9.2, 11.3], "doubts": ["Some of these results are doubtful; see the notes after them."], "results": {"r²SCAN": {"specific_resistance_fOhm_m2": 1.76, "conductance_per_fOhm_m2": 0.3338, "perfect_crystal's_ballistic_conductance_per_fOhm_m2": 0.811, "percent_of_channels_reflected": 58.8, "program's_estimate_of_the_k_sum's_error_in_the_conductance_percent": 0.6}, "PBEsol": {"specific_resistance_fOhm_m2": 1.69, "conductance_per_fOhm_m2": 0.343, "perfect_crystal's_ballistic_conductance_per_fOhm_m2": 0.817, "percent_of_channels_reflected": 58.0, "program's_estimate_of_the_k_sum's_error_in_the_conductance_percent": 0.7}, "LAK": {"specific_resistance_fOhm_m2": 1.84, "conductance_per_fOhm_m2": 0.3244, "perfect_crystal's_ballistic_conductance_per_fOhm_m2": 0.806, "percent_of_channels_reflected": 59.8, "program's_estimate_of_the_k_sum's_error_in_the_conductance_percent": 0.5}}, "clean_boundary's_specific_resistance_fOhm_m2": {"r²SCAN": 1.71, "PBEsol": 1.6, "LAK": 1.8}, "added_resistance_fOhm_m2": {"r²SCAN": 0.06, "PBEsol": 0.09, "LAK": 0.04}, "added_as_percent_of_the_clean": {"r²SCAN": 3, "PBEsol": 5, "LAK": 2}, "agreement": "The change is within our margin of 3% in some of the methods.", "in_r²SCAN": {"guest's_neighbours_within_1.25_times_its_shortest_bonds_A": {"Si": [1.84, 1.86, 2.0, 2.0], "Co": [1.91]}, "widening_over_the_clean_boundary_A": 0.01, "grains'_slide_from_the_start_A": 0.23, "largest_change_in_a_distance_under_3.5_A_from_the_start_A": 0.15, "guest's_Bader_charge_e": -2.68}, "notes_on_the_results": {"doubts": ["In r²SCAN and PBEsol and LAK this cell or the clean one lacks the second, refined self-consistent run, so their difference is less sure."]}}], "the_boundary": {"about": "In r²SCAN, for the clean boundary in the periodic bicrystal. A bond joins unlike atoms within 2.88 Å. An atom is disturbed if its neighbours lie, as a root mean square, over a tenth of the shortest bond from their places in either grain.", "lattice_constants_A": [5.316, 5.316, 5.316], "energy_J_m2": 0.712, "excess_volume_A3_per_A2": 0.14, "repeat's_area_A2": 34.6, "the_boundary's_plane_is": "no mirror or glide plane", "disturbed_atoms_per_nm2": 43.3, "net_bonds_missing_per_nm2": 2.9, "shortest_distances_A": {"bicrystal": {"Co–Co": 2.41, "Co–Si": 2.22, "Si–Si": 2.42}, "bulk": {"Co–Co": 3.76, "Co–Si": 2.3, "Si–Si": 2.66}}}, "structure_at_0.96_guests_per_nm2": {"guest's_place_among_the_atoms_between_counted_from_0": 81, "repeat_in_the_plane_A": [[11.276, 0.0, 0.0], [0.0, 9.2068, 0.0]], "lower_crystal": {"fills_the_heights_below_A": 2.686, "vectors_A": [[-3.7587, 0.0, 0.0], [0.0, -9.2068, 0.0], [1.8793, -3.0689, 1.085]], "atoms_A": [["Co", 2.818, -1.186, -0.027], ["Si", 2.818, -0.419, 2.143], ["Si", 2.818, 1.116, 6.483]]}, "atoms_between_A": [["Si", 8.455, 1.116, 3.225], ["Si", 4.698, 1.116, 3.225], ["Si", 0.939, 1.116, 3.224], ["Si", 4.695, 5.715, 3.235], ["Si", 0.939, 5.716, 3.235], ["Si", 8.458, 5.715, 3.235], ["Co", 8.457, 8.019, 3.226], ["Co", 4.697, 8.019, 3.226], ["Co", 0.939, 8.021, 3.226], ["Si", 10.336, 7.248, 4.313], ["Si", 6.577, 7.25, 4.311], ["Si", 2.817, 7.248, 4.313], ["Si", 6.577, 2.645, 4.314], ["Si", 2.82, 2.642, 4.318], ["Si", 10.334, 2.642, 4.318], ["Co", 10.337, 4.942, 4.309], ["Co", 6.577, 4.945, 4.305], ["Co", 2.816, 4.942, 4.309], ["Si", 0.939, 4.174, 5.395], ["Si", 8.455, 4.176, 5.388], ["Si", 4.698, 4.176, 5.388], ["Si", 8.457, 8.779, 5.399], ["Si", 4.696, 8.779, 5.399], ["Si", 0.939, 8.775, 5.401], ["Co", 0.939, 1.867, 5.405], ["Co", 8.449, 1.872, 5.404], ["Co", 4.704, 1.872, 5.404], ["Si", 2.822, 1.107, 6.48], ["Si", 10.332, 1.107, 6.48], ["Si", 6.577, 1.114, 6.506], ["Si", 6.577, 5.715, 6.467], ["Co", 6.577, 8.017, 6.487], ["Si", 2.817, 5.706, 6.474], ["Si", 10.336, 5.706, 6.474], ["Co", 2.818, 8.009, 6.492], ["Co", 10.336, 8.009, 6.492], ["Si", 4.717, 2.638, 7.574], ["Si", 8.436, 2.638, 7.574], ["Co", 4.705, 4.945, 7.556], ["Co", 8.448, 4.945, 7.556], ["Si", 0.939, 2.631, 7.58], ["Si", 4.699, 7.253, 7.57], ["Si", 8.454, 7.253, 7.57], ["Co", 0.939, 4.94, 7.569], ["Si", 0.939, 7.258, 7.575], ["Co", 2.843, 1.877, 8.647], ["Co", 10.31, 1.877, 8.647], ["Si", 6.577, 8.778, 8.637], ["Si", 2.83, 4.189, 8.65], ["Si", 10.323, 4.189, 8.65], ["Si", 6.577, 4.174, 8.655], ["Si", 2.816, 8.783, 8.647], ["Si", 10.337, 8.783, 8.647], ["Co", 6.577, 1.868, 8.712], ["Si", 0.939, 5.704, 9.681], ["Si", 4.727, 5.688, 9.687], ["Si", 8.426, 5.688, 9.687], ["Si", 0.939, 1.127, 9.738], ["Co", 4.716, 8.013, 9.774], ["Co", 8.437, 8.013, 9.774], ["Si", 4.684, 1.088, 9.777], ["Si", 8.469, 1.088, 9.777], ["Co", 0.939, 8.008, 9.8], ["Si", 2.839, 7.232, 10.706], ["Si", 10.314, 7.232, 10.706], ["Si", 6.577, 7.198, 10.734], ["Si", 2.834, 2.622, 10.763], ["Si", 10.319, 2.622, 10.763], ["Co", 2.878, 4.988, 10.854], ["Co", 10.276, 4.988, 10.854], ["Co", 6.577, 4.9, 10.862], ["Si", 6.577, 2.494, 10.877], ["Si", 0.939, 4.249, 11.68], ["Si", 4.7, 3.995, 11.741], ["Si", 8.453, 3.995, 11.741], ["Co", 0.939, 2.122, 11.817], ["Si", 4.666, 8.383, 12.016], ["Si", 8.487, 8.383, 12.016], ["Co", 4.629, 1.635, 12.069], ["Co", 8.525, 1.635, 12.069], ["Si", 0.939, 8.013, 12.126], ["C", 0.939, 0.501, 12.834], ["Si", 6.577, 6.195, 12.993], ["Si", 2.826, 6.145, 12.999], ["Si", 10.328, 6.145, 12.999], ["Co", 2.8, 3.727, 13.04], ["Co", 10.354, 3.727, 13.04], ["Co", 6.577, 3.811, 13.081], ["Si", 2.654, 1.437, 13.254], ["Si", 10.499, 1.437, 13.254], ["Si", 6.577, 1.545, 13.266], ["Co", 4.693, 7.049, 14.005], ["Co", 8.46, 7.049, 14.005], ["Co", 0.939, 6.855, 14.122], ["Si", 4.68, 4.693, 14.217], ["Si", 8.474, 4.693, 14.217], ["Si", 0.939, 4.581, 14.252], ["Si", 4.682, 0.136, 14.254], ["Si", 8.471, 0.136, 14.254], ["Si", 0.939, 9.102, 14.588], ["Si", 6.577, 7.714, 15.244], ["Si", 2.843, 7.661, 15.279], ["Si", 10.31, 7.661, 15.279], ["Si", 6.577, 3.142, 15.28], ["Si", 2.808, 3.095, 15.282], ["Si", 10.345, 3.095, 15.282], ["Co", 6.577, 0.8, 15.329], ["Co", 2.845, 0.783, 15.396], ["Co", 10.309, 0.783, 15.396], ["Si", 4.704, 6.226, 16.29], ["Si", 8.449, 6.226, 16.29], ["Co", 4.694, 3.915, 16.34], ["Co", 8.459, 3.915, 16.34], ["Si", 0.939, 6.164, 16.358], ["Co", 0.939, 3.859, 16.386], ["Si", 4.714, 1.609, 16.439], ["Si", 8.44, 1.609, 16.439], ["Si", 0.939, 1.584, 16.456], ["Co", 6.577, 6.945, 17.408], ["Co", 2.828, 6.929, 17.44], ["Co", 10.325, 6.929, 17.44], ["Si", 6.577, 4.652, 17.462], ["Si", 2.817, 4.636, 17.47], ["Si", 10.337, 4.636, 17.47], ["Si", 6.577, 0.041, 17.488], ["Si", 2.828, 0.021, 17.537], ["Si", 10.325, 0.021, 17.537], ["Si", 4.706, 7.709, 18.539], ["Si", 8.448, 7.709, 18.539], ["Si", 0.939, 7.696, 18.538], ["Si", 8.458, 3.129, 18.542], ["Si", 0.939, 3.111, 18.573], ["Si", 4.695, 3.129, 18.542], ["Co", 4.708, 0.815, 18.582], ["Co", 8.446, 0.815, 18.582], ["Co", 0.939, 0.797, 18.591], ["Si", 2.823, 1.587, 19.651], ["Si", 6.577, 1.599, 19.65], ["Si", 10.331, 1.587, 19.651], ["Si", 6.577, 6.196, 19.614], ["Si", 10.334, 6.186, 19.631], ["Si", 2.82, 6.186, 19.631], ["Co", 2.821, 3.885, 19.642], ["Co", 6.577, 3.893, 19.629], ["Co", 10.333, 3.885, 19.642], ["Si", 0.939, 4.649, 20.72], ["Si", 4.701, 4.652, 20.719], ["Si", 8.452, 4.652, 20.719], ["Si", 4.698, 0.046, 20.745], ["Si", 8.455, 0.046, 20.745], ["Si", 0.939, 0.041, 20.751], ["Co", 0.939, 6.95, 20.72], ["Co", 4.7, 6.954, 20.716], ["Co", 8.453, 6.954, 20.716]], "upper_crystal": {"fills_the_heights_above_A": 21.269, "vectors_A": [[3.7587, 0.0, 0.0], [0.0, 9.2068, 0.0], [-1.8793, 3.0689, 1.085]], "atoms_A": [["Co", 4.697, 10.025, 12.046], ["Si", 4.697, 9.258, 14.216], ["Si", 4.697, 7.723, 18.556]]}}, "run_times": ["r²SCAN relaxation between two leads, in our DFT code (87 atoms): 24 s on one H200.", "r²SCAN relaxation of a bicrystal and its third vector, in our DFT code, 2 runs (198 to 199 atoms): 11 to 17 s each on one H100.", "r²SCAN relaxation between two leads, in our DFT code (262 atoms): 23 s on one H100.", "r²SCAN transmission in our DFT code, 2 runs (135 to 406 atoms): 70 to 382 s each on one H100.", "PBEsol transmission in our DFT code (406 atoms): 304 s on one H100.", "LAK transmission in our DFT code, 2 runs (135 to 406 atoms): 63 to 473 s each on one H100.", "PBEsol transmission in our DFT code (135 atoms): 467 s on 32 vCPUs (AMD EPYC)."]}